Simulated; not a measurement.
{"step": "CNH2* → NH2* + C*", "face": "NiAl(100)", "about": "Part of a network of reactions for the thermal atomic layer deposition of NiAl on itself. The slab was cut from the crystal at rev-vdW-DF2's lattice (a = 2.881 Å), and is 8.6 Å thick, with its lowest 57% of atoms held and Al outermost. In rev-vdW-DF2 its surface energy is 26% above that of the lowest face that was tried, (110), at chemical potentials midway between those of the film's equilibria with its two neighbouring solids. In rev-vdW-DF2's tests of this slab with Cl, CO and an adatom, a finer k-mesh than the energies' moved an energy of adsorption by up to 0.02 eV (1.4%), a wider cell (where the site was the same) by 0.007 eV (0.4%), and more held layers by 0.03 eV (1.9%), where the percentages are of those energies' mean size.", "method": "Plane-wave PAW DFT in our DFT code. rev-vdW-DF2 made the structures and vibrations, from starts that learned potentials proposed, and r²SCAN+rVV10, optB88-vdW and RPBE are single points on those structures. optB88-vdW is close kin to rev-vdW-DF2, so their agreement shows little, and RPBE has no dispersion, so it binds large fragments too weakly. A star marks what is adsorbed. Each fragment is alone in its cell on a clean face, where a film that grows is crowded and rough. Energies are electronic, with no zero-point energy unless they say so. The slab is Al48Ni36, with its lowest 48 atoms held, in a cell of 1.00 nm² by 25 Å, with a dipole correction. Its k-mesh is 2×2 shifted for structures and 3×3 shifted for energies, which are extrapolated from a Gaussian smearing of 0.2 eV. Each energy had a search for lower electronic states. rev-vdW-DF2's also tested for a magnet, and the other methods have spin only where it found one. Wavenumbers are with the slab held still, so by the reduced mass the stretch of a bond to one of its atoms is too low, by up to about half where that atom is much the lighter. Reactants and products are each at their lowest found, and apart, from runs that aren't among those timed here. Atoms count as bonded within 1.22 times the sum of their covalent radii plus 0.1 Å, and hollows of different stacking aren't told apart.", "search": "The learned potential PET-MAD began 18 scans and 40 guesses with the bonds half made, and refined the lowest, which it also tried at 24 other places. Another learned potential climbed from 32 copies of the lowest tops. DFT tried 2 of the lowest paths, and a lower one may exist. Moves between sites and conformers are taken to be faster than the step. One calculator jumped between all these structures, which is the likely cause of any warning on its trajectory's energy.", "known_errors": ["Against 15 barriers of small molecules on Ru, Rh, Ir and NiAl, derived from measurements (three are those of functionals that match molecular beams, one of them RPBE), the mean absolute error was 0.41 eV (46% of the mean size) in rev-vdW-DF2, 0.50 (55%) in r²SCAN+rVV10, 0.35 (39%) in optB88-vdW and 0.16 (18%) in RPBE. On average rev-vdW-DF2 put the 7 from the gas 0.56 eV (77%) too low, the 5 splittings on the surface 0.29 eV (31%) too low and the 3 recombinations 0.28 eV (22%) too high. In rev-vdW-DF2, 29 differences between them of over 0.2 eV (0.87 on average) were 58% off, and 86% had the right sign. So rev-vdW-DF2 missed our pass mark (0.2 eV and 25%, with differences under 50% off and 85% right in sign). RPBE met it. Trends between faces are barely tested. No measured case had a halogen, a precursor or a large ligand, or was on Mo or a silicide.", "A random 162 steps were searched again on PET-MAD alone, about three times as hard and from another seed. In rev-vdW-DF2 its top was over 0.1 eV lower (about 14% of a typical barrier) in 24, and that much higher in 11. Only 10 of the lower ones were converged saddles that lead to the products, and those were at most 0.5 eV lower.", "As a test of the program alone, VASP made r²SCAN+rVV10 single points on the same structures for 1099 steps of smaller fragments without spin. Its barriers differed from our DFT code's by a mean 0.004 eV (0.6% of their mean size), and by at most 0.03."], "outcome": "The top is a saddle that was converged on DFT's forces, with a negative curvature along its mode. DFT relaxations from its two sides gave the structures before and after it. Those could stop at 0.05 eV/Å, so either may be a shelf and no true minimum.", "top_above_the_reactants_eV": {"rev-vdW-DF2": 0.47, "r²SCAN+rVV10": 0.52, "optB88-vdW": 0.41, "RPBE": 0.41, "range": "0.11 eV, 24% of their mean size (0.11 eV without RPBE)"}, "reaction_energy_eV": {"rev-vdW-DF2": -2.08, "r²SCAN+rVV10": -2.25, "optB88-vdW": -2.2, "RPBE": -2.12, "range": "0.17 eV, 8% of their mean size (0.17 eV without RPBE)", "signs": "agree"}, "rates": {"about": "By transition-state theory, at kT/h over the highest in free energy of the top and the two sides, with no tunnelling, diffusion or count of equivalent paths. Where two fragments meet, a constant is per site, and is to be multiplied by both coverages. The adsorbate's atoms vibrate harmonically on a rigid slab, with imaginary modes and those under 50 cm⁻¹ raised to that, which understates the entropy of what is loosely bound.", "°C": [200, 300, 400], "forward": {"rev-vdW-DF2_zero_point_change_to_the_top_eV": -0.08, "rev-vdW-DF2_prefactor_over_the_top_at_300_°C_per_s": "1.2e+13", "log10_rate_constant_per_s": {"rev-vdW-DF2": [8.9, 9.7, 10.3], "r²SCAN+rVV10": [8.4, 9.3, 9.9], "optB88-vdW": [9.6, 10.3, 10.7], "RPBE": [9.5, 10.2, 10.7], "range": [1.2, 1.0, 0.8], "range_without_RPBE": [1.2, 1.0, 0.8]}}, "backward": {"rev-vdW-DF2_zero_point_change_to_the_top_eV": -0.06, "rev-vdW-DF2_prefactor_over_the_top_at_300_°C_per_s": "1.4e+13", "log10_rate_constant_per_s": {"rev-vdW-DF2": [-13.5, -8.8, -5.5], "r²SCAN+rVV10": [-15.8, -10.7, -7.1], "optB88-vdW": [-14.1, -9.3, -5.9], "RPBE": [-13.3, -8.6, -5.3], "range": [2.5, 2.1, 1.8], "range_without_RPBE": [2.3, 1.9, 1.6]}}}, "in_rev-vdW-DF2": {"apart": {"CNH2*": "C to 4 Al and 1 Ni; N to 1 Al", "C*": "C to 4 Al and 1 Ni", "NH2*": "N to 2 Al"}, "along_the_path": {"before": {"eV_against_the_top_on_the_structures_mesh": -0.46, "parting_C1–N2_Å": 1.52, "bonded": "C to 4 Al and 1 Ni; N to 1 Al"}, "top": {"eV_against_the_top_on_the_structures_mesh": 0.0, "parting_C1–N2_Å": 2.01, "bonded": "C to 4 Al and 1 Ni; N to 1 Al"}, "after": {"eV_against_the_top_on_the_structures_mesh": -2.25, "parting_C1–N2_Å": 3.42, "bonded": "C to 4 Al and 1 Ni; N to 2 Al"}}, "at_the_top": {"bonds_to_the_slab_Å": {"C1–Al(s)": [2.06, 2.06, 2.06, 2.23], "C1–Ni(s)": [2.21], "N2–Al(s)": [1.9]}, "own_bonds_Å": {"N2–H3": 1.02, "N2–H4": 1.02}, "bader_charge_e": -2.5, "bader_charges_e": {"C1": -2.02, "N2": -1.21, "H3": 0.37, "H4": 0.37}, "work_function_eV": {"clean": 4.22, "with_it": 3.86}, "d_band_centre_of_the_bonded_atoms_when_clean_eV": -1.98, "largest_move_of_a_slab_atom_Å": 0.21, "wavenumbers_cm-1": "372i 156 291 441 443 465 565 618 642 1488 3358 3472", "structure_Å": "C1 0.00 0.00 0.63; N2 0.32 -1.55 1.86; H3 -0.52 -1.66 2.45; H4 1.13 -1.32 2.45; Ni(s) 0.02 -0.12 -1.58; Al(s) -1.90 -0.44 -0.05; Al(s) -0.39 1.93 0.02; Al(s) 1.92 0.34 -0.04; Al(s) 0.43 -2.11 0.05"}}, "run_times": ["a search for a fragment's poses with the learned potential PET-MAD (88 atoms): 194 s on 16 vCPUs (Intel Xeon).", "a search for a step's saddles with the learned potential PET-MAD (88 atoms): 965 s on 16 vCPUs (Intel Xeon).", "rev-vdW-DF2 search for a saddle and its ends in our DFT code, with the learned potential PET-MAD choosing the steps (88 atoms): 454 s on 16 vCPUs (AMD EPYC).", "rev-vdW-DF2 relaxation of a slab in our DFT code (84 atoms): 53 s on 16 vCPUs (Intel Xeon).", "rev-vdW-DF2 single point on a slab in our DFT code, with a search for lower electronic states, 3 runs (84 to 88 atoms): 25 to 516 s each on 16 vCPUs (AMD EPYC, Intel Xeon).", "r²SCAN+rVV10 single point on a slab in our DFT code, with a search for lower electronic states, 2 runs (84 to 88 atoms): 86 to 214 s each on 16 vCPUs (AMD EPYC, Intel Xeon).", "optB88-vdW single point on a slab in our DFT code, with a search for lower electronic states, 2 runs (84 to 88 atoms): 37 to 55 s each on 16 vCPUs (AMD EPYC, Intel Xeon).", "RPBE single point on a slab in our DFT code, with a search for lower electronic states, 2 runs (84 to 88 atoms): 27 to 58 s each on 16 vCPUs (AMD EPYC, Intel Xeon).", "searches for saddles and their ends with a learned potential, and not DFT (88 atoms): 6 s on one shared H100.", "rev-vdW-DF2 force constants of an adsorbate by finite differences in our DFT code (88 atoms): 911 s on 16 vCPUs (Intel Xeon)."]}